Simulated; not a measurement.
{"formula": "Ti3CAsN", "space_group": "P-3m1", "property": "relaxed structure and formation energy", "method": {"name": "r²SCAN", "program": "dft", "known_error": "On compounds other than oxides and halides in our tests, it missed measured formation enthalpies by 0.06 eV per atom and volumes by 1.6% on average. Its competing phases and elements may have used any of our builds. Put on one zero, their energies agreed within 0.13 meV per atom in nine of ten, but about one magnetic run in fifty ended in another state."}, "notes": ["A learned potential took the relaxation's first steps, and DFT finished it. No distortion of lower symmetry was looked for, except any that an order of spins or orbitals brings, so the crystal may be unstable against one.", "The hull is built from a list of measured and predicted phases of these elements, in the same method. Most of those were relaxed by a learned potential and then loosely by DFT, which in a few left the potential's cell as it was.", "In our tests the cohesive energies of 22 transition metals missed by 0.4 eV per atom on average, and a compound carries its elements' errors in proportion.", "The states at the Fermi level are averaged over about 0.1 eV.", "A label such as Ti1 counts that element's sites, in the structure's order.", "Our list of phases has no other structure of this formula, so none was compared."], "structure": {"cell": {"a": 3.151, "c": 16.637}, "sites": [["Ti", "1a", 0, 0, 0], ["Ti", "1b", 0, 0, 0.5], ["Ti", "2d", "1/3", "2/3", 0.1351], ["Ti", "2d", "1/3", "2/3", 0.359], ["C", "2d", "1/3", "2/3", 0.5762], ["As", "2c", 0, 0, 0.2456], ["N", "2d", "1/3", "2/3", 0.9271]], "relaxed_in": "r²SCAN", "before_relaxation": {"source": "a calculated one from the Open Quantum Materials Database", "space_group": "P-3m1", "cell": {"a": 3.149, "c": 16.736}, "sites": [["Ti", "1a", 0, 0, 0], ["Ti", "1b", 0, 0, 0.5], ["Ti", "2d", "1/3", "2/3", 0.1343], ["Ti", "2d", "1/3", "2/3", 0.3599], ["C", "2d", "1/3", "2/3", 0.5753], ["As", "2c", 0, 0, 0.246], ["N", "2d", "1/3", "2/3", 0.9275]]}}, "values": {"formation_energy_eV_per_atom": -1.291, "energy_above_hull_meV_per_atom": 67, "cohesive_energy_eV_per_atom": 6.18, "band_gap_eV": 0.0, "states_at_fermi_level_per_eV_per_atom": 0.24, "unenhanced_sommerfeld_coefficient_mJ_per_K2_per_mol_of_atoms": 0.56, "density_g_per_cm3": 5.68, "volume_Å3_per_atom": 11.92, "magnetic_order": "none", "dimensions_of_bonding": 3, "is_polar": false, "nearest_neighbours_Å": {"Ti–N": 2.09, "Ti–C": 2.12, "Ti–As": 2.59}, "neighbours": {"Ti1": "6 N at 2.19 Å and 12 Ti (6 at 2.89 and 6 at 3.15 Å) [TiN₆ octahedron]", "Ti2": "6 C at 2.22 Å and 12 Ti (6 at 2.97 and 6 at 3.15 Å) [TiC₆ octahedron]", "Ti3": "3 N at 2.09 Å, 3 As at 2.59 Å and 9 Ti (3 at 2.89 and 6 at 3.15 Å) [TiN₃As₃ octahedron, angles 75 to 98°]", "Ti4": "3 C at 2.12 Å, 3 As at 2.62 Å and 9 Ti (3 at 2.97 and 6 at 3.15 Å) [TiC₃As₃ octahedron, angles 74 to 96°]", "C": "6 Ti (3 at 2.12 and 3 at 2.22 Å)", "As": "6 Ti (3 at 2.59 and 3 at 2.62 Å)", "N": "6 Ti (3 at 2.09 and 3 at 2.19 Å)"}, "lowest_mixture_of_other_formulas": [{"formula": "Ti2CN", "space_group": "I4_1/amd", "share_of_atoms": 0.667, "formation_energy_eV_per_atom": -1.506, "structure_is_from": "our own calculations"}, {"formula": "TiAs", "space_group": "P6_3/mmc", "share_of_atoms": 0.333, "formation_energy_eV_per_atom": -1.06, "structure_is_from": "the Materials Project"}], "energy_above_that_mixture_meV_per_atom": 67}, "notes_on_the_results": {"notes": ["Through its 0 to 6 C, 0 to 3 As and 0 to 6 N, each Ti shares a face with 0 to 1 Ti, edges with 9 to 12 Ti, and corners with 6 to 9 Ti (Ti–N/C/As–Ti 139 to 176°).", "The formation energy is relative to ω-Ti (lower in r²SCAN than its usual form), graphite, black As (not its usual form) and N₂ molecules.", "No lower state came from starting with parallel or opposed spins.", "Its electrons could fill whole bands, but these overlap the next by at least 0.74 eV."]}, "run_times": {"relaxation_and_ground_state": ["The learned potential PET-MAD, first guess at the structure, which DFT may not use (12 atoms): 14 s on 4 vCPUs (AMD EPYC).", "r²SCAN single point, 7 runs (12 atoms): from 10 s (288 k-points, light settings) to 21 s (288 k-points, spin-polarised, light settings) on 4 vCPUs (AMD EPYC), summing to 1.8 min.", "r²SCAN single point, 3 runs (24 atoms, 144 k-points, spin-polarised, light settings): 11 to 19 s each on 16 vCPUs (AMD EPYC), summing to 48 s.", "r²SCAN relaxation (12 atoms, 288 k-points, 6 steps): 10 s on 16 vCPUs (AMD EPYC).", "r²SCAN single point with band energies, 2 runs (12 atoms, 441 k-points): 9 s (bands at 192 k-points) and 14 s (bands at 687 k-points) on 16 vCPUs (AMD EPYC).", "r²SCAN single point with band energies, 2 runs (12 atoms, 441 k-points): 17 s (bands at 30 k-points) and 20 s (bands at 59 k-points) on 4 vCPUs (AMD EPYC).", "Together these used 32 vCPU-minutes."]}}